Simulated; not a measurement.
{"formula": "Cs2VCl5F", "space_group": "I4mm", "property": "magnetic ground state among collinear orders", "method": {"name": "r²SCAN+U+rVV10 (U = 1 eV on V)", "program": "dft", "known_error": "On oxides and halides with a U in our tests, it told rightly whether a magnet has a net moment or is an antiferromagnet in 158 of 184, missed measured ordered moments by 0.3 μB on average, and gave an order to 10 of 11 that really have none. Its competing phases and elements may have used any of our builds. Put on one zero, their energies agreed within 0.13 meV per atom in nine of ten, but about one magnetic run in fifty ended in another state."}, "notes": ["The moments are spins alone, and a site's is that within a sphere whose radius is about 0.4 of its atom's shortest bond.", "A label such as Cl1 counts that element's sites, in the structure's order.", "In our tests on five chlorides and bromides, the gap in r²SCAN with a U was up to 1.5 eV too narrow. We have tested no fluoride, whose gap may be several eV too narrow.", "A U can give moments to a compound with one d electron that really has none, as it does the metal SrVO₃, and VO₂, whose ions really pair."], "caution": "Some of these results are doubtful; see the notes after them.", "values": {"magnetic_order": "antiferromagnetic", "kind_of_order_is_decided_in_this_method": true, "net_moment_μB_per_formula_unit": 0.0, "site_moments_μB": {"V": [0.76, -0.76], "Cl1": [0.03, -0.03], "F": [0.03, -0.03]}, "list_of_orders": [{"order": "the ground state's order (spins opposed in half of the V–V pairs at 7.07 Å and all at 7.19 Å)", "energy_meV_per_magnetic_atom": -0.6}, {"order": "spins opposed in half of the V–V pairs at 7.07 Å and half at 7.19 Å", "energy_meV_per_magnetic_atom": -0.3}, {"order": "spins opposed in all of the V–V pairs at 7.07 Å and none at 7.19 Å", "energy_meV_per_magnetic_atom": 0.0}, {"order": "parallel spins", "energy_meV_per_magnetic_atom": 0}]}, "structure": {"cell": {"a": 7.192, "c": 9.827}, "sites": [["Cs", "4b", 0, 0.5, 0], ["V", "2a", 0, 0, 0.2512], ["Cl", "2a", 0, 0, 0.017], ["Cl", "8c", 0.2308, 0.2308, 0.2504], ["F", "2a", 0, 0, 0.4315]], "relaxed_in": "r²SCAN+U+rVV10 (U = 1 eV on V)", "starting_structure": "a calculated one from the Alexandria database"}, "ground_state": {"method": "r²SCAN+U+rVV10", "program": "dft", "energy_above_hull_meV_per_atom": 2}, "notes_on_the_results": {"notes": ["By their coarse meshes of k-points, the list's energies can be several meV off.", "Spins are opposed in half of the V–V pairs at 7.07 Å and in all at 7.19 Å. The spins form alternating (110) layers, 5.1 Å apart. With its spins parallel, the net moment is 1.00 μB per formula unit, which counts the spin outside the spheres too. The spins lie 7.1 Å or more apart and hardly couple, so they would be paramagnetic at all but the lowest temperatures.", "This is the lowest state found from five collinear starts. The list's distances and energies, per V, are from rougher runs with fewer k-points, on the structure relaxed from parallel spins. With the full k-points, and relaxed only where that promised a gain, this state lies 0.6 meV per V below parallel spins. Relaxing this order promised next to no gain, so its structure is the one to which the parallel start relaxed. The list leaves out the state without moments, which lies at +819.", "The electrons with a U may settle in several states, and this is the lowest that a search found in this cell."]}}